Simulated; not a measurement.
{"formula": "ZrPd7Au4", "space_group": "P-1", "property": "plasma frequency and Fermi velocity", "method": {"name": "r²SCAN", "program": "The DFT code and BoltzTraP2 26.3.1", "known_error": "In our tests on 28 metals, its plasma frequencies missed the measured ones by 13% in the median and were mostly too high, most of all in the magnets Fe and FeSn, at 1.7 and 2.6 times the measured."}, "notes": ["BoltzTraP2 interpolated the bands from 13796 irreducible k-points. The sums over the Fermi surface are at 300 K, without spin–orbit coupling. The plasma frequency is Drude's, unscreened. All electrons are taken to have one mean free path λ, which isn't calculated. Correlations that make electrons heavier are left out."], "values": {"plasma_frequency_eV": 4.31, "rms_fermi_velocity_1e5_m_per_s": 5.66, "resistivity_times_mean_free_path_1e-16_ohm_m2": 16.3, "lowest_plasma_frequency_eV": 3.56, "highest_plasma_frequency_eV": 5.01, "resistivity_times_mean_free_path_along_best_axis_1e-16_ohm_m2": 12.5, "resistivity_times_mean_free_path_along_worst_axis_1e-16_ohm_m2": 22.9}, "structure": {"cell": {"a": 4.909, "b": 5.689, "c": 7.514, "alpha": 77.86, "beta": 71.14, "gamma": 89.6}, "sites": [["Zr", "1a", 0, 0, 0], ["Pd", "1c", 0, 0.5, 0], ["Pd", "2i", 0.1675, 0.9213, 0.3267], ["Pd", "2i", 0.3269, 0.3248, 0.6756], ["Pd", "2i", 0.4972, 0.7507, 0.0009], ["Au", "2i", 0.1666, 0.4213, 0.3318], ["Au", "2i", 0.3364, 0.8285, 0.6659]], "relaxed_in": "r²SCAN", "starting_structure": "a calculated one from the Alexandria database"}, "ground_state": {"method": "r²SCAN", "program": "dft", "energy_above_hull_meV_per_atom": 22, "magnetic_order": "none"}, "notes_on_the_results": {"notes": ["The plasma frequency is 5.01 eV at 19° from [11−1], 4.24 at 26° from [1−10] and 3.56 at 10° from [011], with a root mean square of 4.31. On their own k-mesh, these sums have 0.36 states per eV and atom at the Fermi level.", "The resistivity times λ is 12.5 × 10⁻¹⁶ Ω m² at 19° from [11−1], 16.5 at 20° from [1−11] and 22.9 at 13° from [011], with a harmonic mean of 16.3."]}, "run_times": {"this_property": ["r²SCAN single point with band energies, 31 runs (12 atoms, 240 k-points): from 22 s (bands at 617 k-points) to 91 s (bands at 811 k-points) on 16 vCPUs, summing to 26 min.", "BoltzTraP2, band interpolation and Boltzmann transport, 3 runs (12 atoms, 7 bands): from 4 s (196 irreducible k-points) to 12 s (1,410 irreducible k-points) on 4 vCPUs (Intel Xeon), summing to 22 s.", "BoltzTraP2, band interpolation and Boltzmann transport, 2 runs (12 atoms, 7 bands): 51 s (4,578 irreducible k-points) and 9.2 min (13,796 irreducible k-points) on 32 vCPUs.", "Together these used 12 vCPU-hours."]}}